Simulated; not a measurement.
{"formula": "NiZnSi", "space_group": "P4/nmm", "property": "optical response and colour of a metal", "method": {"name": "r²SCAN", "program": "dft", "known_error": "In our tests on 21 metals, its reflectance near 633 nm missed the measured one by 4 percentage points in the median, but by 19 to 28 in copper, TiN and AuAl₂, and in an earlier test by 38 in VN."}, "notes": ["The spectrum is that of independent particles, without local fields or spin–orbit coupling. The free electrons' damping isn't calculated, but taken as 0.1 eV. The transitions between bands are smeared by 0.1 eV, and their lifetimes, which would smooth peaks and dips, are left out.", "A reflectance is a flat surface's at normal incidence, and the colour is that of its mirror reflection in daylight. They and ε are means over polarisations. The film is free-standing and has that mean ε, and the sunlight is AM1.5G. The sphere is far smaller than the wavelength, and a value for a range is a mean over photon energy. The dip is the lowest clear local minimum from 390 to 750 nm, and its place is only rough.", "The lowest plasmon is taken as the first energy at which ε₁ rises through zero with an ε₂ under 2, or under 5 if that zero is sharp. The strongest peak of energy loss can lie far higher. Over 8 eV ε₁ often grazes zero, so the plasmon can be many eV wide, and another zero could have counted. Its energy hasn't been tested against measurement."], "values": {"unscreened_plasma_energy_of_free_electrons_eV": 6.58, "least_unscreened_plasma_energy_over_polarisations_eV": 6.33, "polarisation_of_plasmon_and_onset": "none, as they are those of the mean ε", "lowest_plasmon_eV": 17.42, "interband_onset_eV": null, "reflectance_percent": {"450 nm": 44, "550 nm": 46, "633 nm": 51, "650 nm": 53}, "permittivity_at_633_nm": {"ε1": -4.5, "ε2": 12}, "dip_in_reflectance": {"wavelength_nm": 410, "reflectance_percent": 35}, "interband_ε2": {"0.5 eV": 39, "0.75 eV": 32, "1 eV": 25, "1.25 eV": 15, "1.5 eV": 12, "2 eV": 11, "3 eV": 8.5, "5 eV": 8.2}, "plasmonic_quality_−ε1/ε2_at_633_nm": 0.37, "colour_CIELAB": {"L*": 75, "a*": -2, "b*": 4, "C*": 4}, "sunlight_absorbed_by_an_opaque_piece_percent": 36, "daylight_through_a_10_nm_film_percent": 35, "width_of_hyperbolic_range_eV": 0.0, "absorption_of_a_small_sphere_in_water_um2_per_um3": {"400 to 700 nm": 20, "700 to 1350 nm": 6.3}, "mean_interband_ε2_from_800_to_2500_nm": 24}, "structure": {"origin_choice": 2, "cell": {"a": 3.765, "c": 5.577}, "sites": [["Ni", "2a", 0.75, 0.25, 0], ["Zn", "2c", 0.25, 0.25, 0.3127], ["Si", "2c", 0.25, 0.25, 0.7502]], "relaxed_in": "r²SCAN", "starting_structure": "a calculated one from the Alexandria database"}, "ground_state": {"method": "r²SCAN", "program": "dft", "energy_above_hull_meV_per_atom": 114, "magnetic_order": "none"}, "notes_on_the_results": {"notes": ["The free electrons' plasma energy is 6.58 eV (6.7 across c and 6.3 along c). The mean ε₁ first rises through zero at 2.26 eV, but with an ε₂ of 11 that is too damped to count as a plasmon. The lowest zero that is sharp, or has little loss, is the plasmon at 17.42 eV.", "Up to 8 eV, the mean ε₂ of the transitions between bands has a local peak of 16 at 3.5 eV. It is already over 1 at 0.3 eV, the lowest energy that is looked at, so no onset is given. A clear window, in which it stays under 1 just above the plasmon, is looked for only where the plasmon lies under 5 eV.", "At 633 nm, by axis, ε is −6.8 + 15i across c and 0.06 + 6.1i along c. Depending on the polarisation, it reflects 60% across c and 34% along c, a contrast of 26 points.", "Between 0.5 and 5 eV, a small sphere of it in water absorbs with its most prominent peak at 2.79 eV, where its cross-section for each volume is 29 μm² per μm³ and ε is −1.6 + 8.4i for the polarisation that absorbs most. By 5 eV that cross-section has risen further, to 62. The sphere's plasmon needs ε₁ near −3.5 and a small ε₂.", "From 1.96 eV to 2.89 eV, ε₁ is negative for one polarisation and positive for another, and that is the widest of several such stretches. But to count as hyperbolic it has to be larger in size than ε₂ in both, and no such range is 0.05 eV wide. Within that stretch it comes nearest at 2.07 eV, where ε is −5.6 + 14i across c and 2.6 + 6.1i along c."]}, "run_times": {"this_property": ["r²SCAN single point with independent-particle optics (6 atoms, 720 k-points, 180-point k-mesh for the optics, 72 bands, k·p interpolation between the k-points): 64 s on 4 vCPUs (Intel Xeon)."]}}